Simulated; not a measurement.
{"formula": "MnSi", "space_group": "P2_13", "property": "relaxed structure and ground state", "method": {"name": "optB88-vdW", "program": "VASP 6.6.1", "in_general": "The crystal is relaxed with density functional theory in VASP, a plane-wave PAW code, using optB88-vdW, a nonlocal van der Waals functional, with spin. DFT starts from a learned potential's guess (PET-MAD or PET-OMat) where that lies near the starting structure, and from the starting structure too where the guess goes far. A few collinear magnetic orders are tried wherever a moment survives, and the relaxation keeps the starting symmetry unless such an order lowers it. All this is at 0 K, for perfectly ordered crystals, without zero-point energy, spin–orbit coupling or a Hubbard U. VASP gives the energies, forces and stresses, and our own optimiser moves the atoms and the cell, with the stress corrected for the finite cutoff.", "caveats": ["This functional's exchange is a GGA's, which makes a magnetic insulator's gap far too narrow, or closes it. In our test rev-vdW-DF2 gave NiCl₂ 1.0 eV, where HSE06 gave 4.2."]}, "notes": ["This functional's exchange is a GGA's, which makes a magnetic insulator's gap far too narrow, or closes it. In our test rev-vdW-DF2 gave NiCl₂ 1.0 eV, where HSE06 gave 4.2."], "values": {"volume_Å3_per_atom": 11.6, "density_g_per_cm3": 5.94, "formation_energy_eV_per_atom": -0.355, "band_gap_eV": 0.0, "magnetic_order": "ferromagnetic", "net_spin_moment_μB_per_formula_unit": 0.97, "largest_atomic_spin_moment_μB": 0.98}, "structure": {"cell": {"a": 4.528}, "sites": [["Mn", "4a", 0.1145, 0.1145, 0.1145], ["Si", "4a", 0.4054, 0.4054, 0.4054]], "relaxed_in": "optB88-vdW", "starting_structure": "a measured one from the Crystallography Open Database", "before_relaxation": {"space_group": "P2_13", "cell": {"a": 4.556}, "sites": [["Mn", "4a", 0.1119, 0.1119, 0.1119], ["Si", "4a", 0.4038, 0.4038, 0.4038]]}}, "measured": ["Measured at an unlisted temperature: a = 4.556 Å (Jørgensen and Rasmussen, Powder Diffraction, 1991; COD 9013972). The relaxed volume is 1.8% smaller. In the measured cell, the relaxed fractional coordinates put every atom within 0.03 Å of its measured place."], "notes_on_the_results": {"notes": ["Relaxed MnSi: space group P2_13, 8 atoms in the primitive cell, 11.60 Å³ per atom, 5.94 g/cm³", "Neighbours: Mn has 7 Si (1 at 2.28, 3 at 2.37 and 3 at 2.54 Å) and 6 Mn at 2.78 Å. Si has 7 Mn (1 at 2.28, 3 at 2.37 and 3 at 2.54 Å). The shortest Si–Si distance is 2.80 Å.", "Formation energy: −0.355 eV per atom, from antiferromagnetic γ-Mn (space group I4/mmm, not its usual form) and Si (space group Fd-3m).", "Magnetism: ferromagnetic, with a net moment of 0.97 μB per formula unit (μ₀M = 0.488 T). The moments within atomic spheres, whose radii are about 0.4 of each atom's shortest bond and so grow with it, are Mn 0.98, Si −0.04 μB.", "This is the lowest state found from 14 collinear starts. On the structure relaxed from parallel spins, rougher runs with fewer k-points give the states these energies in meV per Mn, by the share of Mn–Mn pairs that are opposed: parallel, 0; 1/3 at 2.78 Å, 2/3 at 4.13 Å and 2/3 at 4.34 Å, +28; 1/3 at 2.78 Å, 1/3 at 4.13 Å and 2/3 at 4.34 Å (0.5 to 1.1 μB on Mn), +31; 1/3 at 2.78 Å, 2/3 at 4.13 Å and 1/3 at 4.34 Å, +33. With each relaxed and with the full k-points, the best other state lies 25 meV per Mn higher. The list leaves out further states, from +34 up.", "Band gap (optB88-vdW): none, so it is a metal. The density of states at the Fermi level, averaged over about 0.1 eV, is 0.60 per eV per atom. Its spin polarisation is 58%, in favour of the minority spin. It is on the verge of being a half-metal, and isn't counted as one: the majority spin has a gap of 0.26 eV, with the Fermi level within 0.05 eV of its lower edge."]}, "run_times": {"this_calculation": ["VASP, optB88-vdW single point, 10 runs (8 atoms): from 27 s (250 k-points, light settings) to 2.4 min (250 k-points, spin-polarised, light settings) on 16 vCPUs, summing to 9.6 min.", "VASP, optB88-vdW single point, 12 runs (16 atoms, spin-polarised): from 87 s (128 k-points, light settings) to 5.5 min (252 k-points) on 32 vCPUs, summing to 40 min.", "The learned potential PET-OMat, finite-difference Hessian to precondition DFT's relaxation, 5 runs: from 9 s to 16 s (both of those: 16 atoms) on 4 vCPUs, summing to 58 s.", "VASP, optB88-vdW relaxation, 2 runs (8 atoms, 250 k-points, spin-polarised): 2.4 min (3 steps) and 5.3 min (6 steps) on 16 vCPUs.", "VASP, optB88-vdW relaxation, 3 runs (16 atoms, spin-polarised): from 7.5 min (5×5×5 k-mesh, 4 steps) to 16 min (120 k-points, 7 steps) on 32 vCPUs (AMD EPYC), summing to 35 min.", "VASP, optB88-vdW single point with band energies (8 atoms, 432 k-points, bands at 103 k-points, spin-polarised): 2.5 min on 16 vCPUs (Intel Xeon).", "Together these used 45 vCPU-hours."]}}